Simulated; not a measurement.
{"formula": "Tl3Ce3FeSe8", "space_group": "R-3m", "property": "Bader charges", "method": {"name": "r²SCAN+rVV10, with Bader's analysis of the density", "program": "our DFT code", "known_error": "In our tests on over 100 crystals, our DFT code's and VASP's mean charges of an element differed by 0.01 e in the median, and by about 0.3 e at most, in perchlorates, where our DFT code's match a calculation with all the electrons."}, "notes": ["Sites are numbered by element in the order of the structure's list, and are given only where an element's atoms differ by 0.05 e or more.", "A Bader charge is not an oxidation state: in a salt it's usually smaller, and in an alloy it also counts how the atoms share the space.", "Our own script averages the atoms' charges, and gives any maximum of the density on a bond between two like atoms of a non-metal or metalloid to those atoms.", "Electrons between the atoms, as in an electride, count as an atom's unless the density has a maximum there.", "The values leave out spin–orbit coupling.", "The remaining notes are on the crystal's structure and ground state.", "r²SCAN leaves the 4f electron of trivalent Ce at the Fermi level, which can make an insulator a metal. A partly filled 4f shell has several states in r²SCAN, and a calculation can end in one that is up to 0.1 eV per atom above the lowest.", "Without a U, r²SCAN+rVV10 can turn an insulating sulfide or selenide with moments into a metal, as r²SCAN did GaV₄S₈ in our tests, though most such metals had no gap in HSE06 either.", "r²SCAN+rVV10 can give a metal moments that are too large, or that the real one lacks, and can choose the wrong order."], "caution": "The crystal's structure or ground state is in some doubt; see the notes after the results.", "structure": {"cell": {"a": 8.308, "c": 23.066}, "sites": [["Tl", "9d", 0.5, 0, 0.5], ["Ce", "9e", 0.5, 0, 0], ["Fe", "3a", 0, 0, 0], ["Se", "6c", 0, 0, 0.2618], ["Se", "18h", 0.1531, 0.8469, 0.0655]], "relaxed_in": "r²SCAN+rVV10", "starting_structure": "a calculated one from the Alexandria database"}, "values": {"mean_charges_e": {"Tl": 0.58, "Ce": 1.81, "Fe": 1.22, "Se": -1.05}, "charges_of_unlike_sites_e": {"Se1": -1.11, "Se2": -1.03}, "mean_basin_volumes_Å3": {"Tl": 31.8, "Ce": 20.7, "Fe": 12.1, "Se": 34.7}}, "ground_state": {"method": "r²SCAN+rVV10", "program": "our DFT code", "energy_above_hull_meV_per_atom": 104, "magnetic_order": "antiferromagnetic", "kind_of_order_is_decided_in_this_method": false}, "notes_on_the_results": {"notes": ["The basins leave out 3% of the cell, where the density is under 0.001 electrons per bohr³.", "The remaining notes are on the crystal's structure and ground state.", "The magnetic order is undecided, since the lowest states are too close to rank with confidence.", "The ground state's Fermi level lies less than 0.1 eV below a gap of about 0.3 eV, with 2 holes between them for every 30 atoms.", "Spin–orbit coupling takes the ground state's density of states at the Fermi level from 0.93 to 1.12 per eV per atom. So large a change may come from a sharp peak, and is then unreliable."]}, "run_times": {"this_property": ["Our DFT code, r²SCAN+rVV10 single point with Bader charges (30 atoms, 108 k-points, spin-polarised): 7.6 min on 16 vCPUs (Intel Xeon)."]}}